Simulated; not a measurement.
{"formula": "NbVO4", "space_group": "I4_1/a", "property": "magnetic ordering temperature, exchange couplings and magnons", "method": {"name": "r²SCAN+U (U = 1 eV on V) fit to collinear orders' energies, with a classical Monte Carlo", "program": "The DFT code and UppASD 6.0.2", "known_error": "On oxides and fluorides with a U it was mostly too low, and came within a quarter of the measured ordering temperature for 7 of 9 in our first test but only 1 of 11 in a second, where it gave 0.1 to 2 times the measured one, and it was far too high for a ferromagnetic iodide."}, "notes": ["The couplings are from the energies of collinear orders, with the relaxed crystal held. 12 runs were made, in cells of up to 24 atoms. The k-meshes have 40 to 75 points.", "The Curie–Weiss temperature is much rougher than an ordering temperature, and can have the wrong sign where couplings compete.", "A coupling's neighbours are the number of such pairs that an atom of its first site has, on average.", "With the same couplings, quantum spins S would have mean-field and Curie–Weiss temperatures (S + 1)/S times as large as these classical ones.", "With a U the couplings and magnons may still be too strong. Classical spins order too low, which can hide that in the temperature.", "The remaining notes are on the crystal's structure and ground state.", "In our tests on oxides, the gap in r²SCAN with a U missed measured ones by 0.5 eV on average, and was about as often too wide as too narrow.", "r²SCAN+U can choose the wrong magnetic order, or give one to a crystal that really has none."], "caution": "The crystal's structure or ground state is in some doubt; see the notes after the results.", "structure": {"origin_choice": 2, "cell": {"a": 4.871, "c": 10.229}, "sites": [["Nb", "4a", 0, 0.25, 0.125], ["V", "4b", 0, 0.25, 0.625], ["O", "16f", 0.2613, 0.001, 0.2827]], "relaxed_in": "r²SCAN+U (U = 1 eV on V)", "starting_structure": "a calculated one from the Materials Project"}, "values": {"curie_temperature_K": 26, "mean_field_temperature_K": 53, "curie_weiss_temperature_K": 53, "model_keeps_the_order": true, "magnon_bandwidth_meV": 32, "spin_wave_stiffness_meV_Å2": 8.9, "exchange_stiffness_pJ_per_m": 0.12, "mean_spins_with_what_they_induce_μB": {"V": 2.0}, "chief_couplings": [{"pair": "V–V", "distance_Å": 3.53, "neighbours": 4, "J_meV": 4.04}, {"pair": "V–V", "distance_Å": 4.87, "neighbours": 4, "J_meV": -0.49}, {"pair": "V–V", "distance_Å": 6.02, "neighbours": 4, "J_meV": -0.01}, {"pair": "V–V", "distance_Å": 6.17, "neighbours": 8, "J_meV": 0.04}, {"pair": "V–V", "distance_Å": 6.89, "neighbours": 4, "J_meV": -0.2}]}, "ground_state": {"method": "r²SCAN+U", "program": "dft", "energy_above_hull_meV_per_atom": 86, "magnetic_order": "ferromagnetic"}, "notes_on_the_results": {"notes": ["They are fitted to E = −Σ J e·e over pairs of unit vectors, so a positive J favours parallel spins. There are 5 couplings, out to 6.9 Å, which take in those of longer bonds. The fit has no separate term for one bond within that reach, at 6.02 Å, so its coupling is either missing or taken in by others. The fit misses the energies by 0.00 meV per spin, where those energies span 16 meV per spin.", "All of one atom's couplings add up to: V +13.7 meV.", "In the model this order is stable against every small turn, so no spiral, canting or other order lies lower.", "The magnons are from linear spin-wave theory without anisotropy. Their stiffness is the geometric mean of three principal values that run from 3.5 to 57 meV Å².", "The remaining notes are on the crystal's structure and ground state.", "The crystal lies 86 meV per atom above another structure of this formula, one from OQMD in space group C2/m.", "The gap depends on the magnetic order: on the k-points of the final runs in r²SCAN+U, an order with opposed spins at +2.4 meV per V has a gap about 0.3 eV wider than the given order's."]}, "run_times": {"this_property": ["r²SCAN+U single point, 6 runs (spin-polarised): from 8 s (12 atoms, 75 k-points) to 44 s (24 atoms, 45 k-points) on 4 vCPUs (Intel Xeon), summing to 2.3 min.", "r²SCAN+U single point, 6 runs (24 atoms, spin-polarised): from 10 s (40 k-points) to 32 s (75 k-points) on 16 vCPUs, summing to 1.9 min.", "UppASD, classical Heisenberg Monte Carlo temperature scan with the model's ground state and spin waves (2 spins and 24 couplings per cell, supercells of some thousands of spins): 23 s on 16 vCPUs (AMD EPYC).", "Together these used 46 vCPU-minutes."]}}